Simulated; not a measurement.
{"fragment": "ZnF", "formula": "ZnF", "face": "Pt(111)", "about": "Part of a network of reactions for the thermal atomic layer deposition of Pt on itself. The slab was cut from the crystal at rev-vdW-DF2's lattice (a = 3.954 Å), and is 6.8 Å thick, with its lowest 50% of atoms held. In rev-vdW-DF2's tests of this slab with Cl, CO and an adatom, a finer k-mesh than the energies' moved an energy of adsorption by up to 0.02 eV (1.5%), a wider cell (where the site was the same) by 0.03 eV (1.7%), and more held layers by 0.04 eV (2.7%), where the percentages are of those energies' mean size.", "method": "Plane-wave PAW DFT. rev-vdW-DF2 made the structures and vibrations, from starts that learned potentials proposed, and r²SCAN+rVV10, optB88-vdW and RPBE are single points on those structures. optB88-vdW is close kin to rev-vdW-DF2, so their agreement shows little, and RPBE has no dispersion, so it binds large fragments too weakly. A star marks what is adsorbed. Each fragment is alone in its cell on a clean face, where a film that grows is crowded and rough. Energies are electronic, with no zero-point energy unless they say so. The slab is Pt76, with its lowest 38 atoms held, in a cell of 1.29 nm² by 25 Å, with a dipole correction. Its k-mesh is 2×2 shifted for structures and 3×3 shifted for energies, which are extrapolated from a Gaussian smearing of 0.2 eV. Each energy had a search for lower electronic states. rev-vdW-DF2's also tested for a magnet, and the other methods have spin only where it found one. Free molecules and solids were relaxed in rev-vdW-DF2 too, in cells and meshes of their own, and each method has one cutoff for them and the slab. Atoms count as bonded within 1.22 times the sum of their covalent radii plus 0.1 Å, and hollows of different stacking aren't told apart. Wavenumbers are with the slab held still, so by the reduced mass the stretch of a bond to one of its atoms is too low, by up to about half where that atom is much the lighter.", "search": "The learned potential PET-MAD relaxed 40 starts, which were made by docking it at random sites. It then tried 16 changes to the lowest. Another learned potential relaxed 48 more starts. DFT relaxed 5 of the proposed structures.", "known_errors": ["Against 9 binding energies of H, O and small molecules on Ru, Rh and Ir, derived from measurements, the mean absolute error was 0.33 eV (29% of the mean size) in rev-vdW-DF2, 0.49 (43%) in r²SCAN+rVV10, 0.33 (29%) in optB88-vdW and 0.29 (25%) in RPBE. In rev-vdW-DF2, all of them were too strong. RPBE's error is mostly that of NH₃ and two alkanes, which it binds too weakly or not at all. In rev-vdW-DF2, 7 differences between them of over 0.2 eV (0.61 on average) were 25% off, and 100% had the right sign. So rev-vdW-DF2 missed our pass mark (0.2 eV and 25%, with differences under 50% off and 85% right in sign). Trends between faces are barely tested. No measured case had a halogen, a precursor or a large ligand, or was on Mo or a compound.", "In all 26 whole reactions that were checked against tabulated enthalpies (of metal halides, carbonyls and RuO₄), all four methods put the way from the gaseous precursor to the film too far uphill, by a mean 1.6 to 1.9 eV a molecule (47% to 57% of the mean size). Their spread doesn't show this error, and how it's shared among the steps is unknown.", "A random 75 early fragments were searched again, about three times as hard and from another seed. In rev-vdW-DF2 that found a state over 0.1 eV lower (3% of a mean formation energy) in 6 of them, by at most 0.8 eV. The larger ones among them had had about 50 to 65 starts on PET-MAD, where later ones have 112."], "formation_energy_eV": {"reaction": "Zn(solid) + HF(g) → ZnF* + 0.5 H2(g)", "rev-vdW-DF2": -1.26, "r²SCAN+rVV10": -1.38, "optB88-vdW": -1.33, "RPBE": -1.14, "range": "0.24 eV, 19% of their mean size (0.12 eV without RPBE)", "signs": "agree"}, "in_rev-vdW-DF2": {"bonded": "Zn to 3 Pt", "bonds_to_the_slab_Å": {"Zn1–Pt(s)": [2.59, 2.59, 2.59]}, "own_bonds_Å": {"Zn1–F2": 1.76}, "bader_charge_e": 0.24, "bader_charges_e": {"Zn1": 0.91, "F2": -0.67}, "work_function_eV": {"clean": 5.95, "with_it": 6.64}, "d_band_centre_of_the_bonded_atoms_when_clean_eV": -2.18, "largest_move_of_a_slab_atom_Å": 0.05, "wavenumbers_cm-1": "57 57 73 73 160 630", "poses_and_their_eV_above_it_on_the_structures_mesh": [["Zn to 3 Pt", 0.0], ["Zn to 3 Pt", 0.02]], "structure_Å": "Zn1 0.00 0.00 2.03; F2 0.01 -0.01 3.79; Pt(s) -0.65 -1.51 0.03; Pt(s) -0.98 1.32 0.03; Pt(s) 1.64 0.19 0.03"}, "run_times": ["a search for a fragment's poses with the learned potential PET-MAD (78 atoms): 100 s on 16 vCPUs (Intel Xeon).", "relaxations with a learned potential, and not DFT (78 atoms): 6 s on one shared H100.", "rev-vdW-DF2 relaxation of a slab, 6 runs (76 to 78 atoms): 72 to 181 s each on 16 vCPUs (AMD EPYC, Intel Xeon).", "rev-vdW-DF2 single point on a slab, with a search for lower electronic states, 3 runs (76 to 78 atoms): 26 to 1,702 s each on 16 vCPUs (AMD EPYC, Intel Xeon).", "r²SCAN+rVV10 single point on a slab, with a search for lower electronic states, 2 runs (76 to 78 atoms): 201 to 486 s each on 16 vCPUs (AMD EPYC, Intel Xeon).", "optB88-vdW single point on a slab, with a search for lower electronic states, 2 runs (76 to 78 atoms): 106 to 111 s each on 16 vCPUs (AMD EPYC, Intel Xeon).", "RPBE single point on a slab, with a search for lower electronic states, 2 runs (76 to 78 atoms): 88 to 131 s each on 16 vCPUs (Intel Xeon).", "rev-vdW-DF2 force constants of an adsorbate by finite differences in the DFT code (78 atoms): 258 s on 16 vCPUs (AMD EPYC)."]}